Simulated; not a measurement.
{"material": "KTaO₃/PbSnO₃ on PbSnO₃(001)", "family": "junctions of perovskite oxides", "design": {"substrate": "PbSnO3", "face": "001", "first": "KTaO3", "second": "PbSnO3"}, "junction": "KTaO₃/PbSnO₃ on PbSnO₃(001)", "structure": "perovskite", "substrate": "PbSnO₃", "face": "(001)", "method": {"program": "dft", "version": "0.2.0 for most permittivities and relaxations of superlattices", "settings": "PAW at 520 eV. Each layer is relaxed in r²SCAN as a strained bulk crystal. Its band edges are those of a dielectric-dependent hybrid, which is PBE0 with its share of exact exchange set once to the inverse of the layer's electronic permittivity in r²SCAN. r²SCAN adds the shifts from a finer k-mesh and from spin–orbit coupling. The potentials at the atoms of an r²SCAN superlattice line up the two layers, whose middles are held while the interfaces relax, and the barriers are the mean of its two interfaces'."}, "check_against_measurements": {"summary": "The barrier for holes was compared with five measured junctions (Schafranek et al., 2011; Treske et al., 2015; Baniecki et al., 2017; Kim et al., 2019; Hoffmann et al., 2026), which are too few for a verdict. Two of the five are photoemission values that their authors think 0.3 and 0.4 eV too small, and two more junctions were left out since laboratories disagree. Its mean error was 0.58 eV in a value, more than the measured values' mean size of 0.34 eV, and 0.43 eV in a change between two junctions, which beats predicting no change (0.73 eV) only through one of the five. Two barriers calculated as 1.1 eV were measured as 0.16 and 0.30 eV, and one calculated as −0.54 eV as 0.15 eV. HSE06, which hadn't been chosen beforehand, did better on the same five, with 0.37 eV in a value and 0.16 eV in a change. The barrier for electrons did worse than predicting no change, with a mean error of 1.2 eV on six junctions, whose values were derived from valence offsets and gaps, or from tunnelling fits that their authors call underestimates (Kim et al., 2017 and 2019; Cho et al., 2021). Alloys and the gaps are unchecked.", "properties": {"barrier for holes": {"bar": "missed, with too few cases, an error in a change of 0.43 eV, against a bar of 0.35 and 0.73 for predicting no change, and an error in a value of 0.58 eV, against a bar of 0.17", "least_change_taken_as_resolved": "0.75 eV"}}, "failed": {"barrier for electrons": "an error in a change of 0.83 eV, against a bar of 0.13 and 0.27 for predicting no change"}}, "warnings": "An alloy is one small ordered cell, the interfaces are undoped, and the atoms don't vibrate. Whether a layer could be grown, or would relax its strain, separate or take another structure, is untested. Each bulk layer keeps a centre of inversion, so a ferroelectric is calculated unpolarised. The superlattice's free planes can polarise. In five junctions with a titanate, barring their moves in the plane changed the r²SCAN line-up by up to 0.05 eV. Relaxed in the DFT code's r²SCAN, eleven alloys' lattice constants lay from 0.1% below to 0.8% above the interpolated ones, so an alloy's strains can be out by that much. Two B cations in equal amounts are in rock-salt order, whose gap may be far from a random alloy's. The layers share an AO plane at one interface and a BO₂ plane at the other, and the barriers are the mean of the two. Those planes leave no charge even where the cations' valences differ, so any electron gas is left out.", "definitions": "The barrier for electrons is the second layer's conduction edge less the first's, and that for holes is the first's valence edge less the second's. Of the four methods, the last is the result, and the only one that the check against measurements speaks of. The substrate only sets the lattice in the plane. Strain is positive under tension, against a lattice that in an alloy is interpolated linearly between calculated ones.", "barriers_from_the_first_layer_into_the_second_eV": {"r²SCAN": {"electrons": 0.016, "holes": -0.302}, "HSE06": {"electrons": -0.105, "holes": -0.437}, "dielectric-dependent hybrid": {"electrons": -0.194, "holes": -0.523}, "that hybrid with spin–orbit coupling": {"electrons": -0.088, "holes": -0.513}}, "calculated_alignment": "between straddling and staggered, as one barrier is under 0.1 eV", "layers": [{"material": "KTaO₃", "is_an_ordered_model_of_an_alloy": false, "strains_along_the_cell_vectors_in_the_plane_percent": [2.06, 2.06], "principal_strains_in_the_plane_percent": [2.06, 2.06], "strain_along_the_growth_percent": -0.7, "mean_bonds_A": {"Ta–O": 2.018}, "mean_B_O_B_angles_degrees": {"in the plane": 180.0, "across the plane": 179.9}, "electronic_permittivity_r2scan": 4.98, "share_of_exact_exchange": 0.201, "orbitals_of_the_edges_r2scan": {"valence": {"O 2p": 1.0}, "conduction": {"Ta 5d": 1.0}}, "gap_eV": {"r²SCAN": 2.478, "HSE06": 3.42, "dielectric-dependent hybrid": 3.739, "that hybrid with spin–orbit coupling": 3.604}, "structure_before_relaxing_A": {"symbols": ["O", "O", "O", "O", "O", "O", "O", "O", "O", "O", "O", "O", "Ta", "Ta", "Ta", "Ta", "K", "K", "K", "K"], "cell": [[5.759, 0.0, 0.0], [0.0, 5.759, 0.0], [0.0, 0.0, 7.883166]], "positions": [[1.295775, 1.583725, -0.197089], [4.175275, 1.295775, 0.197089], [1.583725, 4.463225, -0.197089], [4.463225, 4.175275, 0.197089], [0.287935, 0.0, 1.970792], [2.591565, 2.8795, 1.970792], [1.295775, 1.583725, 4.138672], [4.175275, 1.295775, 3.744494], [1.583725, 4.463225, 4.138672], [4.463225, 4.175275, 3.744494], [-0.287935, 0.0, 5.912375], [3.167435, 2.8795, 5.912375], [0.0, 0.0, 0.0], [2.8795, 2.8795, 0.0], [0.0, 0.0, 3.941583], [2.8795, 2.8795, 3.941583], [2.8795, 0.0, 1.970792], [0.0, 2.8795, 1.970792], [2.8795, 0.0, 5.912375], [0.0, 2.8795, 5.912375]]}, "structure_after_relaxing_A": {"symbols": ["O", "O", "O", "O", "O", "O", "O", "O", "O", "O", "O", "O", "Ta", "Ta", "Ta", "Ta", "K", "K", "K", "K"], "cell": [[5.759, 0.0, 0.0], [0.0, 5.759, 0.0], [0.0, 0.0, 7.923877]], "positions": [[1.439482, 1.440018, 7.923378], [4.318982, 1.439482, 0.000499], [1.440018, 4.319518, 7.923378], [4.319518, 4.318982, 0.000499], [0.000812, -0.00052, 1.980969], [2.878688, 2.87898, 1.980969], [1.439482, 1.440018, 3.962438], [4.318982, 1.439482, 3.961439], [1.440018, 4.319518, 3.962438], [4.319518, 4.318982, 3.961439], [5.758188, 0.00052, 5.942908], [2.880312, 2.88002, 5.942908], [0.0, 0.0, 0.0], [2.8795, 2.8795, 0.0], [0.0, 0.0, 3.961939], [2.8795, 2.8795, 3.961939], [2.87952, -0.001013, 1.980969], [-2e-05, 2.878487, 1.980969], [2.87948, 0.001013, 5.942908], [2e-05, 2.880513, 5.942908]]}}, {"material": "PbSnO₃", "is_an_ordered_model_of_an_alloy": false, "strains_along_the_cell_vectors_in_the_plane_percent": [0.0, 0.0], "principal_strains_in_the_plane_percent": [0.0, 0.0], "strain_along_the_growth_percent": -0.24, "mean_bonds_A": {"Sn–O": 2.066}, "mean_B_O_B_angles_degrees": {"in the plane": 160.4, "across the plane": 159.3}, "electronic_permittivity_r2scan": 5.58, "share_of_exact_exchange": 0.179, "orbitals_of_the_edges_r2scan": {"valence": {"O 2p": 0.794, "Pb 6s": 0.194, "Pb 6p": 0.005}, "conduction": {"O 2s": 0.125, "O 2p": 0.263, "Sn 5s": 0.56, "Pb 6s": 0.045, "Pb 6p": 0.006}}, "gap_eV": {"r²SCAN": 2.191, "HSE06": 2.878, "dielectric-dependent hybrid": 3.022, "that hybrid with spin–orbit coupling": 3.003}, "structure_before_relaxing_A": {"symbols": ["O", "O", "O", "O", "O", "O", "O", "O", "O", "O", "O", "O", "Sn", "Sn", "Sn", "Sn", "Pb", "Pb", "Pb", "Pb"], "cell": [[5.759, 0.0, 0.0], [0.0, 5.759, 0.0], [0.0, 0.0, 8.144]], "positions": [[1.295775, 1.583725, -0.203611], [4.175275, 1.295775, 0.203611], [1.583725, 4.463225, -0.203611], [4.463225, 4.175275, 0.203611], [0.287934, 0.0, 2.036], [2.591566, 2.8795, 2.036], [1.295775, 1.583725, 4.275611], [4.175275, 1.295775, 3.868389], [1.583725, 4.463225, 4.275611], [4.463225, 4.175275, 3.868389], [-0.287934, 0.0, 6.108], [3.167434, 2.8795, 6.108], [0.0, 0.0, 0.0], [2.8795, 2.8795, 0.0], [0.0, 0.0, 4.072], [2.8795, 2.8795, 4.072], [2.8795, 0.0, 2.036], [0.0, 2.8795, 2.036], [2.8795, 0.0, 6.108], [0.0, 2.8795, 6.108]]}, "structure_after_relaxing_A": {"symbols": ["O", "O", "O", "O", "O", "O", "O", "O", "O", "O", "O", "O", "Sn", "Sn", "Sn", "Sn", "Pb", "Pb", "Pb", "Pb"], "cell": [[5.759, 0.0, 0.0], [0.0, 5.759, 0.0], [0.0, 0.0, 8.124748]], "positions": [[1.300225, 1.57681, 7.831419], [4.179725, 1.30269, 0.293329], [1.579275, 4.45631, 7.831419], [4.458775, 4.18219, 0.293329], [0.369822, 0.029134, 2.031187], [2.509678, 2.908634, 2.031187], [1.300225, 1.57681, 4.355703], [4.179725, 1.30269, 3.769045], [1.579275, 4.45631, 4.355703], [4.458775, 4.18219, 3.769045], [5.389178, -0.029134, 6.093561], [3.249322, 2.850366, 6.093561], [0.0, -0.0, 0.0], [2.8795, 2.8795, 0.0], [0.0, -0.0, 4.062374], [2.8795, 2.8795, 4.062374], [2.92934, -0.06949, 2.031187], [-0.04984, 2.81001, 2.031187], [2.82966, 0.06949, 6.093561], [0.04984, 2.94899, 6.093561]]}}], "superlattice": {"thicknesses_A": {"KTaO₃": 21.8, "PbSnO₃": 26.4}, "atoms_held": [1, 3, 6, 8, 11, 14, 17, 20, 23, 26, 29, 31, 34, 36, 39, 42, 45, 48, 51, 53, 56, 59, 63, 66, 70, 73, 76, 79, 82, 85, 89, 92, 95, 98, 102, 105, 108, 111, 115, 118], "structure_before_relaxing_A": {"symbols": ["O", "O", "O", "O", "O", "O", "O", "O", "O", "O", "O", "O", "O", "O", "O", "O", "O", "O", "O", "O", "O", "O", "O", "O", "O", "O", "O", "O", "O", "O", "O", "O", "O", "Ta", "Ta", "Ta", "Ta", "Ta", "Ta", "Ta", "Ta", "Ta", "Ta", "Ta", "K", "K", "K", "K", "K", "K", "K", "K", "K", "K", "K", "O", "O", "O", "O", "O", "O", "O", "O", "O", "O", "O", "O", "O", "O", "O", "O", "O", "O", "O", "O", "O", "O", "O", "O", "O", "O", "O", "O", "O", "O", "O", "O", "O", "O", "O", "O", "O", "O", "O", "Sn", "Sn", "Sn", "Sn", "Sn", "Sn", "Sn", "Sn", "Sn", "Sn", "Sn", "Sn", "Sn", "Pb", "Pb", "Pb", "Pb", "Pb", "Pb", "Pb", "Pb", "Pb", "Pb", "Pb", "Pb", "Pb"], "cell": [[5.759, 0.0, 0.0], [0.0, 5.759, 0.0], [0.0, 0.0, 48.196093]], "positions": [[1.439482, 1.440018, 48.195594], [1.439482, 1.440018, 7.923378], [1.439482, 1.440018, 15.847255], [4.318982, 1.439482, 7.924376], [4.318982, 1.439482, 15.848253], [1.440018, 4.319518, 48.195594], [1.440018, 4.319518, 7.923378], [1.440018, 4.319518, 15.847255], [4.319518, 4.318982, 7.924376], [4.319518, 4.318982, 15.848253], [0.000812, 5.75848, 1.980969], [0.000812, 5.75848, 9.904846], [0.000812, 5.75848, 17.828723], [2.878688, 2.87898, 1.980969], [2.878688, 2.87898, 9.904846], [2.878688, 2.87898, 17.828723], [1.439482, 1.440018, 3.962438], [1.439482, 1.440018, 11.886315], [1.439482, 1.440018, 19.810192], [4.318982, 1.439482, 3.961439], [4.318982, 1.439482, 11.885316], [4.318982, 1.439482, 19.809193], [1.440018, 4.319518, 3.962438], [1.440018, 4.319518, 11.886315], [1.440018, 4.319518, 19.810192], [4.319518, 4.318982, 3.961439], [4.319518, 4.318982, 11.885316], [4.319518, 4.318982, 19.809193], [5.758188, 0.00052, 5.942908], [5.758188, 0.00052, 13.866785], [2.880312, 2.88002, 5.942908], [2.880312, 2.88002, 13.866785], [2.880312, 2.88002, 21.790662], [0.0, 0.0, -0.0], [0.0, 0.0, 7.923877], [0.0, 0.0, 15.847754], [2.8795, 2.8795, 7.923877], [2.8795, 2.8795, 15.847754], [0.0, 0.0, 3.961939], [0.0, 0.0, 11.885816], [0.0, 0.0, 19.809693], [2.8795, 2.8795, 3.961939], [2.8795, 2.8795, 11.885816], [2.8795, 2.8795, 19.809693], [2.87952, 5.757987, 1.980969], [2.87952, 5.757987, 9.904846], [2.87952, 5.757987, 17.828723], [5.75898, 2.878487, 1.980969], [5.75898, 2.878487, 9.904846], [5.75898, 2.878487, 17.828723], [2.87948, 0.001013, 5.942908], [2.87948, 0.001013, 13.866785], [2e-05, 2.880513, 5.942908], [2e-05, 2.880513, 13.866785], [2e-05, 2.880513, 21.790662], [1.300225, 1.57681, 23.52852], [1.300225, 1.57681, 31.653268], [1.300225, 1.57681, 39.778016], [4.179725, 1.30269, 24.115178], [4.179725, 1.30269, 32.239926], [4.179725, 1.30269, 40.364674], [4.179725, 1.30269, 0.293329], [1.579275, 4.45631, 23.52852], [1.579275, 4.45631, 31.653268], [1.579275, 4.45631, 39.778016], [4.458775, 4.18219, 24.115178], [4.458775, 4.18219, 32.239926], [4.458775, 4.18219, 40.364674], [4.458775, 4.18219, 0.293329], [0.369822, 0.029134, 25.853036], [0.369822, 0.029134, 33.977784], [0.369822, 0.029134, 42.102532], [2.509678, 2.908634, 25.853036], [2.509678, 2.908634, 33.977784], [2.509678, 2.908634, 42.102532], [1.300225, 1.57681, 28.177552], [1.300225, 1.57681, 36.3023], [1.300225, 1.57681, 44.427048], [4.179725, 1.30269, 27.590894], [4.179725, 1.30269, 35.715642], [4.179725, 1.30269, 43.84039], [1.579275, 4.45631, 28.177552], [1.579275, 4.45631, 36.3023], [1.579275, 4.45631, 44.427048], [4.458775, 4.18219, 27.590894], [4.458775, 4.18219, 35.715642], [4.458775, 4.18219, 43.84039], [5.389178, 5.729866, 21.790662], [5.389178, 5.729866, 29.91541], [5.389178, 5.729866, 38.040158], [5.389178, 5.729866, 46.164906], [3.249322, 2.850366, 29.91541], [3.249322, 2.850366, 38.040158], [3.249322, 2.850366, 46.164906], [0.0, 0.0, 23.821849], [0.0, 0.0, 31.946597], [0.0, 0.0, 40.071345], [2.8795, 2.8795, 23.821849], [2.8795, 2.8795, 31.946597], [2.8795, 2.8795, 40.071345], [2.8795, 2.8795, 0.0], [0.0, 0.0, 27.884223], [0.0, 0.0, 36.008971], [0.0, 0.0, 44.133719], [2.8795, 2.8795, 27.884223], [2.8795, 2.8795, 36.008971], [2.8795, 2.8795, 44.133719], [2.92934, 5.68951, 25.853036], [2.92934, 5.68951, 33.977784], [2.92934, 5.68951, 42.102532], [5.70916, 2.81001, 25.853036], [5.70916, 2.81001, 33.977784], [5.70916, 2.81001, 42.102532], [2.82966, 0.06949, 21.790662], [2.82966, 0.06949, 29.91541], [2.82966, 0.06949, 38.040158], [2.82966, 0.06949, 46.164906], [0.04984, 2.94899, 29.91541], [0.04984, 2.94899, 38.040158], [0.04984, 2.94899, 46.164906]]}, "structure_after_relaxing_A": {"symbols": ["O", "O", "O", "O", "O", "O", "O", "O", "O", "O", "O", "O", "O", "O", "O", "O", "O", "O", "O", "O", "O", "O", "O", "O", "O", "O", "O", "O", "O", "O", "O", "O", "O", "Ta", "Ta", "Ta", "Ta", "Ta", "Ta", "Ta", "Ta", "Ta", "Ta", "Ta", "K", "K", "K", "K", "K", "K", "K", "K", "K", "K", "K", "O", "O", "O", "O", "O", "O", "O", "O", "O", "O", "O", "O", "O", "O", "O", "O", "O", "O", "O", "O", "O", "O", "O", "O", "O", "O", "O", "O", "O", "O", "O", "O", "O", "O", "O", "O", "O", "O", "O", "Sn", "Sn", "Sn", "Sn", "Sn", "Sn", "Sn", "Sn", "Sn", "Sn", "Sn", "Sn", "Sn", "Pb", "Pb", "Pb", "Pb", "Pb", "Pb", "Pb", "Pb", "Pb", "Pb", "Pb", "Pb", "Pb"], "cell": [[5.759, 0.0, 0.0], [0.0, 5.759, 0.0], [0.0, 0.0, 48.196093]], "positions": [[1.420142, 1.407241, 48.026559], [1.439482, 1.440018, 7.923378], [1.41572, 1.420976, 15.838231], [4.318982, 1.439482, 7.924376], [4.295999, 1.459662, 15.852832], [1.429321, 4.368715, 48.029565], [1.440018, 4.319518, 7.923378], [1.416075, 4.338483, 15.837612], [4.319518, 4.318982, 7.924376], [4.295623, 4.300761, 15.852971], [0.065929, 5.754893, 1.972457], [0.000812, 5.75848, 9.904846], [-0.009376, 5.756451, 17.823551], [2.823376, 2.848307, 2.027194], [2.878688, 2.87898, 9.904846], [2.81734, 2.878131, 17.817162], [1.418908, 1.417819, 3.995633], [1.439482, 1.440018, 11.886315], [1.423617, 1.410465, 19.841061], [4.345652, 1.413805, 3.955623], [4.318982, 1.439482, 11.885316], [4.300768, 1.457251, 19.742469], [1.454958, 4.3074, 3.989424], [1.440018, 4.319518, 11.886315], [1.422467, 4.338774, 19.835424], [4.305655, 4.303633, 3.95246], [4.319518, 4.318982, 11.885316], [4.294778, 4.308333, 19.747941], [5.750661, -0.016239, 5.948135], [5.758188, 0.00052, 13.866785], [2.888923, 2.863771, 5.94866], [2.880312, 2.88002, 13.866785], [2.973614, 2.833802, 21.747033], [-0.038913, 0.019248, 0.016839], [0.0, 0.0, 7.923877], [0.133953, 0.000455, 15.84347], [2.8795, 2.8795, 7.923877], [3.01044, 2.880572, 15.844953], [0.00665, 0.133057, 3.979207], [0.0, 0.0, 11.885816], [0.111982, 0.006446, 19.801039], [2.876038, 3.017593, 3.958093], [2.8795, 2.8795, 11.885816], [3.014055, 2.897034, 19.793428], [2.871879, 5.801785, 1.991618], [2.87952, 5.757987, 9.904846], [2.942237, 5.765581, 17.811944], [5.761139, 2.927504, 1.994619], [5.75898, 2.878487, 9.904846], [5.831195, 2.880691, 17.815464], [2.883039, 0.036642, 5.956707], [2.87948, 0.001013, 13.866785], [-0.001837, 2.916041, 5.956709], [2e-05, 2.880513, 13.866785], [0.043174, 2.905497, 21.799429], [1.371716, 1.50523, 23.671214], [1.300225, 1.57681, 31.653268], [1.282856, 1.591806, 39.799172], [4.13544, 1.230569, 23.910395], [4.179725, 1.30269, 32.239926], [4.164748, 1.286729, 40.351871], [4.387794, 1.445585, 0.003163], [1.656, 4.50922, 23.632434], [1.579275, 4.45631, 31.653268], [1.601197, 4.476263, 39.807277], [4.480121, 4.157028, 24.003495], [4.458775, 4.18219, 32.239926], [4.476129, 4.162315, 40.350462], [4.34934, 4.372042, 0.047408], [0.311805, -0.16885, 25.853935], [0.369822, 0.029134, 33.977784], [0.353852, 0.0403, 42.101935], [2.584155, 2.994815, 25.855327], [2.509678, 2.908634, 33.977784], [2.532027, 2.94163, 42.101797], [1.271291, 1.607539, 28.111383], [1.300225, 1.57681, 36.3023], [1.218209, 1.649204, 44.363818], [4.136641, 1.254855, 27.625742], [4.179725, 1.30269, 35.715642], [4.123541, 1.238005, 43.941575], [1.614719, 4.486483, 28.147158], [1.579275, 4.45631, 36.3023], [1.664511, 4.535496, 44.334781], [4.529318, 4.115044, 27.657379], [4.458775, 4.18219, 35.715642], [4.530101, 4.101636, 43.93435], [5.587164, 5.746396, 21.742656], [5.397582, 5.699074, 29.917418], [5.389178, 5.729866, 38.040158], [5.588338, 5.702825, 46.183191], [3.24513, 2.840085, 29.918722], [3.249322, 2.850366, 38.040158], [3.150811, 3.003307, 46.163452], [0.020201, -0.002868, 23.805151], [0.0, 0.0, 31.946597], [-0.012, -0.003954, 40.068235], [2.875059, 2.874916, 23.8132], [2.8795, 2.8795, 31.946597], [2.888252, 2.871333, 40.066728], [2.877078, 2.876258, 0.009423], [-0.013859, 0.019977, 27.888236], [0.0, 0.0, 36.008971], [0.001529, -0.0077, 44.134649], [2.893742, 2.871563, 27.889346], [2.8795, 2.8795, 36.008971], [2.86191, 2.850549, 44.132958], [2.837068, 5.656451, 25.800441], [2.92934, 5.68951, 33.977784], [2.877818, 5.626547, 42.111815], [5.739616, 2.982383, 25.853353], [5.70916, 2.81001, 33.977784], [5.730997, 2.774093, 42.111664], [2.906586, 0.108308, 21.943216], [2.833562, 0.083969, 29.909111], [2.82966, 0.06949, 38.040158], [2.806882, -0.111505, 46.209042], [0.036047, 2.991943, 29.902836], [0.04984, 2.94899, 38.040158], [-0.062434, 2.918005, 46.19586]]}}, "run_times": ["r²SCAN relaxation of a strained layer in the DFT code, 4 runs (20 atoms): 36 to 63 s each on 16 vCPUs (AMD EPYC).", "r²SCAN bands and permittivity of a strained layer in the DFT code, 2 runs (20 atoms): 99 to 135 s each on 16 vCPUs (AMD EPYC, Intel Xeon).", "r²SCAN, HSE06, dielectric-dependent hybrid and spin–orbit levels of a strained layer in the DFT code, 2 runs (20 atoms): 94 to 162 s each on 16 vCPUs (AMD EPYC).", "r²SCAN relaxation of the superlattice (120 atoms): 675 s on 16 vCPUs (Intel Xeon)."]}